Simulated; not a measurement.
{"formula": "Ge", "space_group": "Fd-3m", "property": "quasiparticle band gap", "method": {"name": "G₀W₀ from r²SCAN, without phonons or spin–orbit coupling, but for the values that name the coupling", "program": "dft", "known_error": "In our tests on 44 semiconductors without heavy atoms, none an oxide, G₀W₀ from r²SCAN missed the measured band gap by 0.15 eV on average, and was more often too wide."}, "notes": ["For the gap with spin–orbit coupling, each band edge is moved as the coupling moves it in r²SCAN.", "The DFT code gives the quasiparticle levels, and our own scripts extrapolate them in plane waves and k-points and interpolate them onto a denser mesh of k-points."], "values": {"band_gap_eV": 1.4, "gap_type": "direct", "valence_top_at": "L", "conduction_bottom_at": "L", "least_direct_gap_eV": 1.4, "numerical_error_eV": 0.06, "quasiparticle_weight_at_valence_top": 0.77, "quasiparticle_weight_at_conduction_bottom": 0.78, "gap_between_the_same_states_in_r²SCAN_eV": 1.06, "gap_between_the_same_states_with_bare_exchange_eV": 5.7, "band_gap_with_spin_orbit_eV": 1.4, "least_direct_gap_with_spin_orbit_eV": 1.4}, "structure": {"origin_choice": 2, "cell": {"a": 15.249}, "sites": [["Ge", "8a", 0.125, 0.125, 0.125], ["Ge", "32e", 0.2169, 0.2169, 0.2169], ["Ge", "96g", 0.0674, 0.0674, 0.3704]], "relaxed_in": "r²SCAN", "starting_structure": "a calculated one from the Materials Project"}, "ground_state": {"method": "r²SCAN", "program": "dft", "energy_above_hull_meV_per_atom": 45, "band_gap_eV": 1.06, "magnetic_order": "none"}, "notes_on_the_results": {"notes": ["On 8 k-points, with the screening and the empty bands cut off at 100 eV, G₀W₀'s gap is an unconverged 1.43 eV. Extrapolating the mesh, from 4 and 8 points, changes that by −0.01 eV. Extrapolating the basis, by runs with harder PAW files and cutoffs of up to 260 eV on a coarser mesh, and by a remainder that is fitted to higher cutoffs in small cells, changes it by −0.01 eV. The numerical error is about ±0.06 eV, mostly from the basis.", "Spin–orbit coupling changes r²SCAN's gap by under 0.02 eV.", "The remaining notes are on the crystal's structure and ground state.", "Another structure of this formula, a measured one (COD 9011999) in space group Fd-3m too but with its atoms arranged differently, lies 44 meV per atom below the crystal."]}, "run_times": {"this_property": ["G₀W₀@r²SCAN quasiparticle energies with their ground state, 3 runs (34 atoms): from 58 s (1 k-point, 2,404 bands, 105 eV screening cutoff) to 1.7 min (4 k-points, 2,251 bands, 100 eV screening cutoff) on 16 vCPUs (Intel Xeon), summing to 4.1 min.", "G₀W₀@r²SCAN quasiparticle energies with their ground state (34 atoms, 1 k-point, 2,251 bands, 100 eV screening cutoff): 2.3 min on 4 vCPUs (Intel Xeon).", "G₀W₀@r²SCAN quasiparticle energies with their ground state, 2 runs (34 atoms, 1 k-point): 61 s (4,505 bands, 165 eV screening cutoff) and 5.0 min (8,677 bands, 260 eV screening cutoff) on 60 vCPUs (Intel Xeon).", "r²SCAN+SOC single point with band energies (34 atoms, 16 k-points, with a search for the band edges over many further k-points): 96 s on 16 vCPUs (Intel Xeon).", "Together these used 7.7 vCPU-hours."]}}